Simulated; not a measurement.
{"formula": "Mn4O3F5", "space_group": "Imm2", "property": "band gap", "method": {"name": "HSE06, without phonons or spin–orbit coupling", "program": "dft", "known_error": "In our tests on 44 magnetic insulators of 3d metals, HSE06 missed the measured gap, mostly an edge of absorption, by 0.7 eV on average, and was usually too wide."}, "notes": ["Whether the gap is direct is judged in the zone of the magnetic cell, which is twice as large as the crystal's primitive cell and folds its bands.", "HSE06 can hold up moments and open a false gap in a compound that is really a metal, as many with one d electron or a mixed valence are.", "The remaining notes are on the crystal's structure and ground state.", "r²SCAN+U can choose the wrong magnetic order, or give one to a crystal that really has none."], "caution": "The crystal's structure or ground state is in some doubt; see the notes after the results.", "values": {"band_gap_eV": 0.53, "gap_type": "indirect", "least_direct_gap_eV": 0.65, "sizes_of_the_largest_moments_within_atomic_spheres_μB": {"Mn": 3.81}}, "structure": {"cell": {"a": 6.144, "b": 7.102, "c": 6.342}, "sites": [["Mn", "2a", 0, 0, 0], ["Mn", "2b", 0, 0.5, 0.4693], ["Mn", "4c", 0.2414, 0, 0.4992], ["O", "2a", 0, 0, 0.3018], ["O", "2a", 0, 0, 0.7007], ["O", "2b", 0, 0.5, 0.1726], ["F", "2b", 0, 0.5, 0.7887], ["F", "8e", 0.2472, 0.1918, 0.9936]], "relaxed_in": "r²SCAN+U (U = 1.7 eV on Mn)", "starting_structure": "a calculated one from the Materials Project"}, "ground_state": {"method": "r²SCAN+U", "program": "dft", "energy_above_hull_meV_per_atom": 45, "band_gap_eV": 0.0, "magnetic_order": "antiferromagnetic", "kind_of_order_is_decided_in_this_method": false}, "notes_on_the_results": {"notes": ["The structure was relaxed as a metal's, since r²SCAN+U leaves it no gap.", "The remaining notes are on the crystal's structure and ground state.", "The magnetic order is undecided, since the lowest states are too close to rank with confidence.", "The crystal comes out as a metal with its U, which suits insulators: a U favours moments, and an order of charges or orbitals that would open a gap can be missed."]}, "run_times": {"this_property": ["HSE06 single point with band energies, 3 runs (24 atoms, 54 k-points, spin-polarised): from 75 s (bands at 7 k-points) to 2.4 min (bands at 4 k-points) on 16 vCPUs, summing to 5.1 min.", "PBEsol+U single point, 2 runs (24 atoms, 8 k-points, spin-polarised): 14 to 26 s each on 4 vCPUs (Intel Xeon).", "PBEsol+U search for the lowest filling of the orbitals (24 atoms, 8 k-points, spin-polarised, light settings): 90 s on 4 vCPUs (Intel Xeon).", "Together these used 90 vCPU-minutes."]}}